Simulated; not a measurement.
{"formula": "Cs2HgTeBr6", "space_group": "Fm-3m", "property": "Bader charges", "method": {"name": "r²SCAN+rVV10, with Bader's analysis of the density", "program": "our DFT code", "known_error": "In our tests on over 100 crystals, our DFT code's and VASP's mean charges of an element differed by 0.01 e in the median, and by about 0.3 e at most, in perchlorates, where our DFT code's match a calculation with all the electrons."}, "notes": ["A Bader charge is not an oxidation state: in a salt it's usually smaller, and in an alloy it also counts how the atoms share the space.", "Our own script averages the atoms' charges, and gives any maximum of the density on a bond between two like atoms of a non-metal or metalloid to those atoms.", "Electrons between the atoms, as in an electride, count as an atom's unless the density has a maximum there.", "The values leave out spin–orbit coupling."], "structure": {"cell": {"a": 11.401}, "sites": [["Cs", "8c", 0.25, 0.25, 0.25], ["Hg", "4a", 0, 0, 0], ["Te", "4b", 0.5, 0.5, 0.5], ["Br", "24e", 0.2557, 0, 0]], "relaxed_in": "r²SCAN+rVV10", "starting_structure": "a calculated one from the Open Quantum Materials Database"}, "values": {"mean_charges_e": {"Cs": 0.88, "Hg": 0.33, "Te": 1.06, "Br": -0.53}, "mean_basin_volumes_Å3": {"Cs": 42.6, "Hg": 25.5, "Te": 22.4, "Br": 39.3}}, "ground_state": {"method": "r²SCAN+rVV10", "program": "our DFT code", "energy_above_hull_meV_per_atom": 95, "magnetic_order": "none"}, "run_times": {"this_property": ["Our DFT code, r²SCAN+rVV10 single point with Bader charges (10 atoms, 6×6×6 k-mesh): 32 s on 4 vCPUs (Intel Xeon)."]}}